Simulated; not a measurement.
{"formula": "Li2BeSiTe4", "space_group": "I-4", "property": "refractive index and optical absorption", "method": {"name": "r²SCAN+rVV10 by independent particles, moved to HSE06's gap, without excitons, local fields, phonons or spin–orbit coupling", "program": "dft", "known_error": "In our tests on 54 crystals with direct gaps over 1.2 eV, it missed the refractive index measured below the gap by 3% on average, while Abbe numbers were about a quarter too high, and absorption near the edge was often only half the measured."}, "notes": ["If p, d or f levels of Te form a band edge, spin–orbit coupling mixes them, which can brighten a weak or forbidden transition, though not one that parity forbids.", "The onsets share the error of HSE06's gap. In our tests on 150 semiconductors to which it gave 1 to 4 eV, HSE06 missed the measured gap by 0.3 eV on average, and was up to about 1 eV too narrow in ionic ones.", "The remaining notes are on the crystal's structure and ground state.", "The gap in r²SCAN+rVV10 is typically 20 to 30% too narrow, by our tests.", "With spin–orbit coupling a gap in r²SCAN+rVV10 is usually too narrow, so it needn't be nearer the real one than the gap without."], "caution": "Some of these results are doubtful; see the notes after them.", "structure": {"cell": {"a": 6.278, "c": 10.99}, "sites": [["Li", "2a", 0, 0, 0], ["Li", "2c", 0, 0.5, 0.25], ["Be", "2b", 0, 0, 0.5], ["Si", "2d", 0, 0.5, 0.75], ["Te", "8g", 0.2149, 0.2483, 0.6195]], "relaxed_in": "r²SCAN+rVV10", "starting_structure": "a calculated one from the Alexandria database"}, "values": {"refractive_index_at_long_wavelengths": 2.55, "electronic_permittivity": 6.52, "refractive_index_at_589_nm": 2.78, "refractive_index_at_589_nm_by_polarisation": {"across c": 2.77, "along c": 2.8}, "birefringence_at_long_wavelengths": 0.017, "birefringence_at_589_nm": 0.038, "abbe_number": null, "onset_of_direct_absorption_at_1_per_μm_eV": 2.86, "onset_above_band_gap_eV": 0.72, "onset_of_direct_absorption_at_10_per_μm_eV": 2.98, "direct_absorption_at_589_nm_per_μm": 0, "efficiency_of_an_ideal_solar_cell_0.5_μm_thick_by_direct_absorption_percent": 4.7}, "ground_state": {"method": "r²SCAN+rVV10", "program": "dft", "energy_above_hull_meV_per_atom": 7, "magnetic_order": "none"}, "notes_on_the_results": {"notes": ["Every transition is moved up by 0.42 eV, which makes the least direct gap 2.61 eV, as in HSE06. The band gap in HSE06 is 2.14 eV, and without phonons nothing is absorbed between the two.", "The transition across r²SCAN+rVV10's least direct gap, at Γ, is forbidden or nearly so: its Kane energy 2|p|²/m is under 0.01 eV. The first transition at that point whose mean Kane energy is 1 eV or more lies 0.41 eV higher.", "The polarisations' onsets lie close together: their spread, from where one reaches 1 per μm to where all do, is 0.01 eV.", "Up to 10 eV, the mean ε₂, smoothed by 0.1 eV, has peaks of 4.2 at 3.4 eV, 12 at 4.7 eV and 11 at 6.1 eV.", "The mean index rises by 0.2294 from 656 to 486 nm, for an Abbe number of 7.8, which doesn't count, since the crystal absorbs at or near those wavelengths.", "Sunlight (AM1.5G) offers 11.6 mA/cm² above the band gap of 2.14 eV, of which a film 500 nm thick on a mirror, with no reflection at its front, absorbs 2.8 by direct transitions. With only the radiative loss of a perfect absorber with that gap, a film's efficiency would be 4.7%. With so indirect a gap a real film also absorbs with a phonon's help, as silicon does, and could be far more efficient.", "Spin–orbit coupling, which is left out, narrows the least direct gap by 0.22 eV, and may move the onsets by as much."]}, "run_times": {"this_property": ["HSE06 single point with band energies (8 atoms, 4×4×4 k-mesh, bands at 3 k-points): 27 s on 16 vCPUs (Intel Xeon).", "r²SCAN+rVV10 single point with independent-particle optics (8 atoms, 75 k-points, 78 bands, k·p interpolation between the k-points): 20 s on 4 vCPUs (AMD EPYC).", "r²SCAN+rVV10 single point with independent-particle optics (8 atoms, 75 k-points, 1 k-point for the optics, 15 empty bands): 37 s on 4 vCPUs (Intel Xeon).", "Together these used 11 vCPU-minutes."]}}